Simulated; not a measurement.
{"material": "amorphous SiO₂/largely crystalline HfO₂ with an oxide layer of 50% Ba and 50% Te", "family": "dipole layers between amorphous silica and largely crystalline hafnia", "design": {"dopant": "Te", "codopant": "Ba", "share": 50}, "added_cations_1e14_per_cm2": {"Ba": 3.63, "Te": 3.63}, "method": "Learned potentials made this structure. NEP89 quenched the two films, and PET-MAD relaxed them, and then, with every mass set to 25 u, melted the middle of the stack at 5000 K, held it at 3200 K for 4.5 ps, cooled it to 1400 K in 9 ps and then to 100 K, and relaxed it. r²SCAN at 500 eV (PAW, Γ point, dipole correction) then relaxed it for up to 12 steps, towards 0.12 eV/Å. Atoms tagged 0 stayed where the potentials put them, and those tagged 2 moved as one body. The undoped stacks' and crystalline oxides' values were calculated beforehand in the DFT code, with the same PAW files. A threshold shift is the vacuum step of a blank, which is the same stack with a layer of HfO₂, less this stack's.", "check_against_measurements": "This method missed its check: for six elements, differences between mean shifts were 0.32 V off, where 0.25 was allowed and predicting no change gives 0.44. That supports a large change's direction, and not its size. The other quantities are unchecked. No measured shift was compared for Ba. No measured shift was compared for Te.", "limits": "There is no silicon channel, gate metal or fixed charge, and the layer was put at the interface by hand. The potentials have no explicit long-range electrostatics. PET-MAD's energies favour large dipoles more than r²SCAN's do, so it probably exaggerates differences between layers. The slab's free faces can set its gap. The melt's height is fixed by an assumed volume for each oxide, which the added thickness mostly repeats.", "note": "This is one small glass. Its step scatters from glass to glass by 0.6 to 1.2 V, depending on the layer, so only the mean of many is a prediction. A state's shares are as the DFT code divides it among the atoms, and another division would give other shares.", "zero_of_the_shifts": "The blank only adds HfO₂ to HfO₂, which should shift nothing, yet its vacuum step lies 0.26 ± 0.05 V from that of the stack with no layer, for an unknown cause. So the zero of these shifts is unsure by about that much, and those from the blank were mostly more negative than the measured ones.", "threshold_shift_of_all_cells_V": {"mean": -1.042, "standard_error": 0.08, "cells": 127, "mean_from_the_stack_with_no_layer": -0.766}, "r2SCAN": {"vacuum_step_hafnia_less_silica_eV": -0.226, "slab_gap_eV": 3.373, "highest_filled_state_shares": {"O": 0.95, "Si": 0.0, "Hf": 0.05, "Te": 0.0, "Ba": 0.0}, "lowest_empty_state_shares": {"O": 0.47, "Si": 0.01, "Hf": 0.03, "Te": 0.46, "Ba": 0.02}, "threshold_shift_V": -1.359, "largest_force_left_eV_per_angstrom": 0.107, "dopants": {"Ba": {"effective_coordination_number": 5.85, "oxygen_bond_angstrom": 2.701, "share_of_its_oxygens_on_Si": 0.38, "share_of_its_oxygens_on_Hf": 0.58}, "Te": {"effective_coordination_number": 3.28, "oxygen_bond_angstrom": 1.911, "share_of_its_oxygens_on_Si": 0.17, "share_of_its_oxygens_on_Hf": 0.58}}, "Si_O_Si_bridges": 44, "oxygens_on_one_Si": 8, "O_O_bonds": 0}, "structure_from_the_learned_potentials": {"cell_angstrom": [10.5, 10.5, 30.0], "elements": "O O Si O O O O Si O O O Si O O O Si O Si Si O O O O O O O Si O Si Si O O O Si O O Si O Si O Si O O O O Si O O Si O Si O O O O Si O O Si O O Si Si O O Si Si O Si Si O O O Hf O Hf O Hf Hf Hf Hf Hf O O O O O Hf O O O O O O O Hf O Hf O Hf O Hf O O Hf O Hf O Hf O O O Hf O O O O Hf O O O O O Hf O Hf Hf O O O Hf O Hf O O O O Hf O Hf O O O O Te O Ba Ba Te O O Te O O O O Te O O O Ba O Ba O", "tags": "01110110011110011111010011011001010100000110011000001100011110110000110111122212122222121112121122212221112212111122212212121121121111112222212111111111111111111111", "positions_angstrom": [[8.967, 6.445, 8.403], [10.318, 8.012, 11.765], [1.564, 1.809, 10.945], [5.013, 6.549, 10.111], [9.405, 0.626, 8.289], [9.84, 4.374, 13.167], [9.313, 4.735, 10.575], [9.169, 3.607, 6.534], [5.308, 5.463, 5.575], [7.836, 3.06, 12.318], [7.813, 5.782, 12.389], [7.313, 7.276, 12.027], [3.784, 5.33, 12.409], [7.286, 8.563, 8.167], [1.901, 3.538, 7.816], [1.064, 0.249, 13.292], [8.999, 10.3, 11.006], [2.014, 4.295, 9.192], [9.885, 10.353, 9.624], [2.719, 9.464, 9.85], [4.008, 9.13, 7.656], [3.569, 4.698, 9.36], [6.119, 5.39, 8.008], [0.86, 5.498, 9.076], [4.572, 9.99, 11.537], [8.029, 8.491, 12.869], [3.455, 10.267, 8.651], [10.073, 10.074, 13.4], [3.141, 9.246, 11.394], [6.698, 5.622, 6.456], [3.082, 10.198, 5.494], [0.721, 0.73, 10.063], [2.336, 0.606, 7.827], [9.371, 9.199, 12.176], [7.866, 4.524, 6.109], [3.274, 7.68, 11.694], [9.377, 0.523, 6.662], [7.292, 7.122, 6.1], [1.704, 3.716, 6.213], [3.676, 7.601, 5.36], [1.979, 0.696, 6.233], [1.677, 0.349, 14.763], [5.752, 7.266, 12.42], [3.804, 6.419, 7.54], [4.608, 0.813, 9.174], [6.87, 0.787, 15.851], [7.076, 1.12, 14.188], [8.884, 2.026, 6.21], [8.414, 7.812, 9.077], [9.402, 3.874, 8.119], [4.685, 5.792, 8.731], [0.396, 0.261, 6.085], [1.446, 3.356, 10.408], [2.045, 9.815, 12.409], [2.661, 4.949, 5.651], [9.754, 5.168, 9.024], [0.123, 4.007, 5.852], [1.003, 1.676, 12.466], [6.571, 2.261, 13.071], [5.67, 3.275, 13.868], [7.684, 7.539, 10.478], [7.172, 8.71, 6.533], [8.614, 4.437, 12.033], [5.821, 1.693, 11.678], [8.358, 9.813, 6.164], [4.127, 9.036, 6.039], [3.829, 6.07, 5.957], [2.122, 2.226, 5.657], [4.484, 6.55, 11.684], [4.649, 0.975, 10.854], [5.762, 9.239, 5.867], [9.756, 8.778, 9.144], [7.477, 4.707, 20.933], [4.029, 3.178, 19.534], [8.889, 2.492, 19.729], [3.893, 9.58, 23.105], [0.392, 5.699, 24.585], [2.14, 1.743, 24.208], [2.194, 0.432, 20.4], [7.389, 4.336, 23.115], [0.818, 8.355, 19.242], [2.142, 6.996, 24.213], [9.132, 5.746, 22.633], [7.394, 8.144, 24.64], [9.129, 0.495, 22.622], [0.391, 8.142, 24.636], [3.926, 9.85, 21.036], [0.391, 4.333, 23.11], [7.379, 9.788, 21.0], [9.406, 9.393, 18.833], [4.032, 1.062, 19.138], [5.644, 8.466, 22.824], [7.727, 9.963, 16.365], [2.14, 5.745, 22.63], [5.268, 3.718, 18.131], [7.477, 8.988, 18.263], [7.389, 2.891, 24.637], [7.391, 9.582, 23.105], [9.138, 3.22, 22.821], [8.953, 5.832, 20.323], [9.14, 8.466, 22.821], [0.39, 9.581, 23.106], [7.386, 0.449, 24.579], [0.354, 4.384, 21.04], [9.124, 0.415, 20.227], [0.5, 9.723, 20.955], [9.137, 1.745, 24.207], [5.639, 3.219, 22.824], [0.388, 3.106, 19.435], [5.642, 5.748, 22.631], [2.19, 9.78, 18.69], [5.82, 2.33, 20.26], [1.032, 5.394, 17.378], [2.714, 1.514, 16.81], [3.893, 0.446, 24.578], [2.143, 3.216, 22.818], [0.391, 2.889, 24.63], [7.113, 2.767, 18.625], [5.638, 0.496, 22.62], [3.892, 8.14, 24.635], [0.382, 1.093, 19.405], [2.141, 8.466, 22.821], [2.831, 5.714, 16.226], [5.643, 6.995, 24.218], [0.131, 5.248, 15.537], [3.931, 10.283, 17.519], [5.639, 1.742, 24.208], [0.517, 3.122, 17.355], [0.618, 2.642, 14.895], [0.383, 0.448, 24.578], [5.667, 0.303, 20.402], [7.813, 7.295, 19.529], [1.964, 5.701, 20.576], [10.068, 5.021, 18.755], [3.317, 8.617, 16.523], [7.345, 0.614, 18.971], [7.388, 5.699, 24.595], [9.14, 6.996, 24.217], [3.888, 2.888, 24.637], [3.891, 4.332, 23.112], [2.138, 0.493, 22.625], [0.234, 6.959, 20.584], [3.891, 5.698, 24.587], [2.595, 7.267, 19.634], [9.481, 3.863, 15.035], [3.179, 1.653, 11.104], [9.552, 8.042, 15.381], [1.19, 6.086, 12.181], [0.891, 1.378, 16.383], [7.746, 4.647, 17.812], [3.828, 4.658, 20.933], [3.243, 7.288, 15.21], [7.347, 2.106, 16.703], [7.228, 7.38, 16.898], [1.57, 7.538, 14.464], [8.075, 5.512, 15.164], [6.756, 5.574, 16.535], [2.222, 2.422, 20.29], [2.198, 4.517, 18.86], [0.524, 7.304, 17.532], [3.444, 3.364, 14.53], [5.298, 0.476, 16.216], [5.39, 6.881, 20.397], [5.474, 9.319, 18.709]]}, "structure_after_r2SCAN": {"cell_angstrom": [10.5, 10.5, 30.0], "elements": "O O Si O O O O Si O O O Si O O O Si O Si Si O O O O O O O Si O Si Si O O O Si O O Si O Si O Si O O O O Si O O Si O Si O O O O Si O O Si O O Si Si O O Si Si O Si Si O O O Hf O Hf O Hf Hf Hf Hf Hf O O O O O Hf O O O O O O O Hf O Hf O Hf O Hf O O Hf O Hf O Hf O O O Hf O O O O Hf O O O O O Hf O Hf Hf O O O Hf O Hf O O O O Hf O Hf O O O O Te O Ba Ba Te O O Te O O O O Te O O O Ba O Ba O", "tags": "01110110011110011111010011011001010100000110011000001100011110110000110111122212122222121112121122212221112212111122212212121121121111112222212111111111111111111111", "positions_angstrom": [[8.967, 6.445, 8.403], [10.349, 8.092, 11.718], [1.521, 1.851, 10.919], [4.971, 6.6, 10.093], [9.405, 0.626, 8.289], [9.804, 4.517, 13.126], [9.334, 4.856, 10.564], [9.169, 3.607, 6.534], [5.308, 5.463, 5.575], [7.901, 3.121, 12.03], [7.727, 5.815, 12.374], [7.305, 7.329, 12.022], [3.792, 5.47, 12.452], [7.286, 8.563, 8.167], [1.901, 3.538, 7.816], [0.999, 0.378, 13.264], [8.895, 10.294, 10.908], [2.009, 4.314, 9.188], [9.875, 10.342, 9.604], [2.722, 9.504, 9.869], [4.008, 9.13, 7.656], [3.576, 4.692, 9.349], [6.119, 5.39, 8.008], [0.86, 5.498, 9.076], [4.562, 10.108, 11.571], [8.044, 8.538, 12.84], [3.455, 10.267, 8.651], [10.006, 10.214, 13.235], [3.132, 9.36, 11.427], [6.698, 5.622, 6.456], [3.082, 10.198, 5.494], [0.69, 0.718, 10.084], [2.336, 0.606, 7.827], [9.346, 9.242, 12.086], [7.866, 4.524, 6.109], [3.28, 7.798, 11.721], [9.377, 0.523, 6.662], [7.292, 7.122, 6.1], [1.704, 3.716, 6.213], [3.676, 7.601, 5.36], [1.979, 0.696, 6.233], [1.339, 0.433, 14.831], [5.746, 7.395, 12.391], [3.804, 6.419, 7.54], [4.608, 0.813, 9.174], [6.966, 1.345, 15.66], [7.143, 1.426, 14.005], [8.884, 2.026, 6.21], [8.414, 7.812, 9.077], [9.402, 3.874, 8.119], [4.685, 5.792, 8.731], [0.396, 0.261, 6.085], [1.392, 3.38, 10.37], [2.075, 9.964, 12.467], [2.661, 4.949, 5.651], [9.754, 5.168, 9.024], [0.123, 4.007, 5.852], [0.961, 1.776, 12.433], [6.61, 2.51, 12.867], [5.861, 3.651, 13.64], [7.68, 7.56, 10.471], [7.172, 8.71, 6.533], [8.616, 4.541, 11.98], [5.766, 1.869, 11.582], [8.358, 9.813, 6.164], [4.127, 9.036, 6.039], [3.829, 6.07, 5.957], [2.122, 2.226, 5.657], [4.478, 6.657, 11.678], [4.618, 1.064, 10.828], [5.762, 9.239, 5.867], [9.765, 8.771, 9.108], [7.582, 5.444, 20.688], [4.117, 3.872, 19.256], [8.983, 3.189, 19.419], [4.013, 10.338, 22.829], [0.511, 6.457, 24.309], [2.26, 2.501, 23.932], [2.31, 1.154, 20.15], [7.508, 5.094, 22.839], [0.92, 9.05, 19.015], [2.261, 7.754, 23.937], [9.251, 6.504, 22.357], [7.513, 8.902, 24.364], [9.249, 1.253, 22.346], [0.511, 8.899, 24.359], [4.031, 10.585, 20.772], [0.51, 5.091, 22.834], [7.498, 10.496, 20.71], [9.535, 10.107, 18.587], [4.123, 1.752, 18.892], [5.764, 9.223, 22.548], [7.828, 10.568, 16.227], [2.26, 6.503, 22.353], [5.227, 4.205, 17.677], [7.582, 9.662, 18.114], [7.508, 3.649, 24.361], [7.51, 10.34, 22.829], [9.257, 3.977, 22.545], [9.083, 6.48, 20.033], [9.26, 9.224, 22.545], [0.51, 10.339, 22.83], [7.505, 1.207, 24.303], [0.45, 5.112, 20.734], [9.245, 1.132, 19.977], [0.612, 10.44, 20.69], [9.256, 2.503, 23.931], [5.759, 3.977, 22.547], [0.489, 3.818, 19.148], [5.762, 6.506, 22.355], [2.274, 10.476, 18.437], [5.92, 3.073, 19.961], [1.214, 6.081, 17.087], [2.801, 1.919, 16.456], [4.012, 1.204, 24.302], [2.262, 3.974, 22.542], [0.511, 3.647, 24.354], [7.187, 3.399, 18.333], [5.758, 1.254, 22.343], [4.011, 8.898, 24.359], [0.498, 1.81, 19.165], [2.261, 9.224, 22.545], [3.126, 6.372, 16.144], [5.762, 7.753, 23.942], [0.492, 5.654, 15.198], [4.052, 10.854, 17.343], [5.759, 2.5, 23.932], [0.735, 3.704, 17.089], [0.658, 2.934, 14.731], [0.503, 1.206, 24.302], [5.768, 1.029, 20.165], [7.986, 7.981, 19.284], [2.097, 6.417, 20.311], [10.174, 5.674, 18.376], [3.55, 9.191, 16.313], [7.433, 1.309, 18.715], [7.508, 6.457, 24.319], [9.26, 7.754, 23.941], [4.008, 3.646, 24.361], [4.011, 5.09, 22.836], [2.258, 1.251, 22.349], [0.342, 7.633, 20.289], [4.011, 6.456, 24.311], [2.726, 8.006, 19.43], [9.726, 4.282, 15.044], [3.127, 1.691, 11.014], [9.65, 8.655, 15.331], [1.25, 6.179, 12.36], [0.95, 1.805, 16.287], [7.656, 5.377, 17.768], [3.959, 5.381, 20.639], [3.407, 7.872, 15.004], [7.459, 2.732, 16.406], [7.183, 8.054, 16.722], [1.676, 7.978, 14.424], [8.428, 6.158, 15.193], [6.915, 6.248, 16.293], [2.337, 3.145, 20.012], [2.319, 5.226, 18.584], [0.708, 7.97, 17.301], [4.05, 3.899, 15.131], [5.386, 1.157, 16.05], [5.536, 7.55, 20.111], [5.582, 9.994, 18.543]]}, "run_times": ["melt and quench of 2 cells with the learned potential PET-MAD, 64 runs (164 atoms): 2,436 to 5,922 s each on 4 vCPUs (AMD EPYC, Intel Xeon).", "r²SCAN relaxation, 127 runs (164 atoms): 134 to 1,048 s each on 16 vCPUs (AMD EPYC, Intel Xeon).", "HSE06 single point, 4 runs (164 atoms): 400 to 877 s each on 16 vCPUs (AMD EPYC, Intel Xeon)."]}